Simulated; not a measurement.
{"formula": "GeTe", "space_group": "Fm-3m", "property": "surface energy and band edges", "of": {"face": "(1 1 0)", "termination": "half a plane of GeTe, with GeTe at 2.10 Å beneath it as cut"}, "method": {"name": "r²SCAN+rVV10 on a slab, with HSE06 for the band edges that are marked so", "program": "dft", "known_error": "In our tests on ten faces, ionisation energies were on average 0.4 eV off in HSE06 and 0.8 in r²SCAN, and up to 1.1 and 1.7 too low (MgO), and seven faces' affinities 0.3 and 0.4 eV off on average, and up to 0.9 and 1.2; the surface energy is untested."}, "notes": ["The cut leaves half of one plane on each side, and a face that ends in a whole plane can have very different values.", "The cut breaks 16.0 Ge–Te (2.97 Å) bonds per nm², for the two new faces together.", "The slab is bare and stoichiometric. A learned potential (PET-OMat) chose its cut and starting positions, from which r²SCAN+rVV10 relaxed it, with its middle held. A reconstruction may have been missed.", "The remaining notes are on the crystal's structure and ground state.", "A real form can lie above another if it is made at high pressure or temperature. DFT can also misrank two forms, as r²SCAN puts rutile above anatase, and hcp Co above bcc.", "With spin–orbit coupling a gap in r²SCAN+rVV10 is usually too narrow, so it needn't be nearer the real one than the gap without."], "caution": "Some of these results are doubtful; see the notes after them.", "structure": {"cell": {"a": 5.945}, "sites": [["Ge", "4a", 0, 0, 0], ["Te", "4b", 0.5, 0.5, 0.5]], "relaxed_in": "r²SCAN+rVV10", "starting_structure": "a calculated one from the Materials Project", "slab": {"atoms": 40, "thickness_A": 21.0, "surface_cell": {"a": 5.94, "b": 8.41, "gamma": 90.0}}}, "values": {"surface_energy_J_per_m2": null, "ionisation_energy_eV": 4.32, "electron_affinity_eV": 4.2, "ionisation_energy_hse06_eV": 4.43, "electron_affinity_hse06_eV": 4.01, "gap_at_face_eV": 0.12, "tensile_surface_stress_averaged_over_directions_N_per_m": -0.2, "outer_atoms_move_out_from_slab_middle_A": {"Ge": -0.32, "Te": 0.04}}, "measured": ["Measured on GeTe (R3m): electron affinity 4.2 eV (2e+20 carriers per cm³, from Al-Al2O3-GeTe junction, tunnelling)."], "ground_state": {"method": "r²SCAN+rVV10", "program": "dft", "energy_above_hull_meV_per_atom": 49, "magnetic_order": "none"}, "notes_on_the_results": {"notes": ["Relaxed in a learned potential, the crystal would itself distort in this face's cell. That may have lowered the surface energy by up to 0.06 J/m², so it isn't given as a value. The slab's free planes may have distorted too, so its other values are less sure.", "The final run, on a finer mesh than the relaxation's, leaves forces of up to 0.15 eV/Å, so the moves are rough.", "The values leave out spin–orbit coupling, which takes the crystal's gap from 0.12 to 0.00 eV, and can move both band edges. If it inverts the bands, the real face may have states that cross the gap.", "The remaining notes are on the crystal's structure and ground state.", "The crystal lies 49 meV per atom above another structure of this formula, one from Alexandria in space group R-3m, whose strongest bonds, judged by their lengths, form layers.", "In r²SCAN+rVV10, a gap as narrow as this crystal's is often half the real one, or less."]}, "run_times": {"this_property": ["The learned potential PET-OMat, first guess at the structure, which DFT may not use (2 atoms): 8 s on 4 vCPUs (Intel Xeon).", "The learned potential PET-OMat, screening and relaxations of candidate slabs, 4 runs (at most 128 atoms): from 21 s (1 face) to 40 s (7 faces) on 16 vCPUs (Intel Xeon), summing to 1.9 min.", "r²SCAN+rVV10 relaxation in a fixed cell, 10 runs (cell with vacuum): from 45 s (14 atoms, 24 k-points, 4 steps) to 21 min (48 atoms, 12 k-points, 12 steps) on 16 vCPUs, summing to 64 min.", "r²SCAN+rVV10 single point, 11 runs (cell with vacuum): from 14 s (20 atoms, 35 k-points) to 1.9 min (48 atoms, 16 k-points) on 16 vCPUs, summing to 11 min.", "r²SCAN+rVV10 single point, 9 runs: from 8 s (2 atoms, 560 k-points) to 2.6 min (28 atoms, 6 k-points, cell with vacuum) on 4 vCPUs (Intel Xeon), summing to 7.0 min.", "r²SCAN+rVV10 single point with band energies, 5 runs (cell with vacuum): from 23 s (20 atoms, 35 k-points, bands at 33 k-points) to 6.5 min (48 atoms, 21 k-points, bands at 21 k-points) on 16 vCPUs, summing to 13 min.", "r²SCAN+rVV10 single point with band energies (2 atoms, 7×7×7 k-mesh, bands at 1 k-point): 3 s on 4 vCPUs (Intel Xeon).", "HSE06 single point with band energies, 4 runs (2 atoms, 7×7×7 k-mesh): from 10 s (bands at 4 k-points) to 80 s (bands at 5 k-points) on 16 vCPUs, summing to 2.6 min.", "HSE06 single point, 4 runs (cell with vacuum): from 90 s (14 atoms, 12 k-points) to 54 min (36 atoms, 6 k-points) on 16 vCPUs, summing to 67 min.", "HSE06 single point, unfinished (36 atoms, 8 k-points, cell with vacuum): 5.0 h on 16 vCPUs (AMD EPYC).", "Together these used 123 vCPU-hours.", "These runs were for 5 cuts of its faces together."]}}